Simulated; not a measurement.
{"formula": "SrLaSe2", "space_group": "P4/mmm", "property": "orbital make-up of the electronic states", "method": {"name": "r²SCAN+rVV10, with Löwdin's projections of the states", "program": "our DFT code", "known_error": "In our tests on 61 crystals, our DFT code and VASP agreed within 0.05 eV on a centre and 1 point on a share nine times in ten, but another choice of orbitals often changes a share by 10 to 60% of itself, and typically moves a centre by 0.1 eV, or by 0.3 for an early metal's d and 0.7 for a metal's p."}, "notes": ["Our DFT code projects the states on free atoms' orbitals, made orthogonal by Löwdin's method, and our own script averages over energy, so counts and shares are approximate.", "A shell's centre is the mean energy of the middle 80% of its filled states, over all its element's atoms, and its marks are the means around their 10% and 90% points. Its count includes its share of the bonds, so a formally empty shell has one too.", "Energies are from the Fermi level, and states are counted down to −12 eV, or −17 for La 5d and Se 4p. A shell may have gaps between its marks, so its centre is a mean and needn't be a level. Weight in a distant band can pull a mark far out, and the centre too.", "Densities of states are of both spins, and are converged to about 5%, except beside narrow peaks and in dips. Those at the Fermi level are averaged over about 0.1 eV, so beside a steep edge they take in its tail.", "The rest of the states lies in shells that aren't named, such as most elements' outer s, or in no orbital, as between the atoms. Most metals' empty p shells aren't projected on, so their neighbours' counts and shares take in part of that weight.", "The empty d shell of Sr is projected on for the shares, and not for the counts.", "The d shells of Sr and La are wide enough to take in part of the neighbours' states, so their weight in the filled states and at the Fermi level can be too high.", "The f shell of La is empty in the free atom, so its count is mixed in from other states, and its weight in the filled states and at the Fermi level depends much on the projection.", "These states are calculated without spin–orbit coupling, which would split Se 4p."], "values": {"filled_shells": {"La 5d": {"electrons_per_atom": 2.2, "centre_eV": null, "lower_mark_eV": null, "upper_mark_eV": -0.3}, "La 4f": {"electrons_per_atom": 0.2, "centre_eV": -2.66, "lower_mark_eV": -4.6, "upper_mark_eV": -0.1}, "Se 4p": {"electrons_per_atom": 4.9, "centre_eV": -4.26, "lower_mark_eV": -5.2, "upper_mark_eV": -3.6}}, "states_at_the_fermi_level_per_eV_per_atom": 0.36, "mean_states_per_eV_per_atom_in_ranges_from_the_fermi_level": {"−1.5 to 0 eV": 0.17, "−0.3 to 0 eV": 0.32, "0 to 0.3 eV": 0.39, "0 to 1.5 eV": 1.96}, "shares_at_the_fermi_level_percent": {"La 5d": 56, "Sr 4d": 21, "La 4f": 13, "Se 4p": 6, "the rest": 5}, "states_at_the_fermi_level_per_eV_per_atom_of_its_element": {"Sr 4d": 0.29, "La 5d": 0.81, "La 4f": 0.18, "Se 4p": 0.043}}, "structure": {"cell": {"a": 4.336, "c": 6.149}, "sites": [["Sr", "1a", 0, 0, 0], ["La", "1d", 0.5, 0.5, 0.5], ["Se", "1b", 0, 0, 0.5], ["Se", "1c", 0.5, 0.5, 0]], "relaxed_in": "r²SCAN+rVV10", "starting_structure": "a calculated one from the Alexandria database"}, "ground_state": {"method": "r²SCAN+rVV10", "program": "our DFT code", "energy_above_hull_meV_per_atom": 38, "magnetic_order": "none"}, "notes_on_the_results": {"notes": ["Part of La 5d lies far down, among the s bands, which pull its lower mark down to −9.7 eV, and can pull its centre too, which comes out at −3.36 eV, so neither is given as a value.", "Within 1.5 eV of the Fermi level the density of states, per eV and atom and averaged over about 0.1 eV, is highest (7.84) at +1.45 eV. Unaveraged, it is under 0.002, as in a gap or a very light band, from about −3.08 to −1.33 eV."]}, "run_times": {"this_property": ["Our DFT code, r²SCAN+rVV10 single point with density of states, 2 runs (4 atoms, 384 k-points, 2,475-point k-mesh for the density of states): 26 to 33 s each on 4 vCPUs (AMD EPYC).", "Of these, the runs added for the analysis of the shells (methods run: r²SCAN+rVV10) used 2.2 vCPU-minutes.", "Of these, the runs added for the analysis of the Fermi level (methods run: r²SCAN+rVV10) used 1.7 vCPU-minutes.", "A calculation may also rest on runs that weren't added for it."]}}